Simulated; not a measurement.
{"formula": "Mg2Mn3ScS8", "space_group": "C2/m", "property": "plasma frequency and Fermi velocity", "method": {"name": "r²SCAN", "program": "The DFT code and BoltzTraP2 26.3.1", "known_error": "In our tests on 28 metals, its plasma frequencies missed the measured ones by 13% in the median and were mostly too high, most of all in the magnets Fe and FeSn, at 1.7 and 2.6 times the measured."}, "notes": ["BoltzTraP2 interpolated the bands from 4395 irreducible k-points. The sums over the Fermi surface are at 300 K, without spin–orbit coupling. The plasma frequency is Drude's, unscreened. All electrons are taken to have one mean free path λ, which isn't calculated. Correlations that make electrons heavier are left out.", "These are the figures of the magnetic order that is given, and can change much with that order.", "The remaining notes are on the crystal's structure and ground state.", "r²SCAN can give a metal moments that are too large, or that the real one lacks, and can choose the wrong order."], "caution": "Some of these results are doubtful; see the notes after them.", "values": {"plasma_frequency_eV": 1.05, "rms_fermi_velocity_1e5_m_per_s": 1.97, "resistivity_times_mean_free_path_1e-16_ohm_m2": 99.4, "lowest_plasma_frequency_eV": 0.84, "highest_plasma_frequency_eV": 1.21, "resistivity_times_mean_free_path_along_best_axis_1e-16_ohm_m2": 68.9, "resistivity_times_mean_free_path_along_worst_axis_1e-16_ohm_m2": 156, "spin_polarisation_of_current_percent": 16}, "structure": {"cell": {"a": 12.43, "b": 7.504, "c": 7.506, "beta": 127.13}, "sites": [["Mg", "4i", 0.376, 0, 0.6318], ["Mn", "2a", 0, 0, 0], ["Mn", "4e", 0.25, 0.25, 0], ["Sc", "2c", 0, 0, 0.5], ["S", "4i", 0.2367, 0, 0.2243], ["S", "4i", 0.2551, 0, 0.7937], ["S", "8j", 0.0114, 0.2298, 0.7651]], "relaxed_in": "r²SCAN", "starting_structure": "a calculated one from the Alexandria database"}, "ground_state": {"method": "r²SCAN", "program": "dft", "energy_above_hull_meV_per_atom": 64, "magnetic_order": "ferrimagnetic"}, "notes_on_the_results": {"notes": ["The plasma frequency is 1.21 eV along b, 1.06 at 7° from [10−1] and 0.84 at 26° from [101], with a root mean square of 1.05.", "The resistivity times λ is 68.9 × 10⁻¹⁶ Ω m² along b, 108 at 8° from [10−1] and 156 at 26° from [101], with a harmonic mean of 99.4.", "The mean plasma frequency is 0.80 eV for the majority spin and 0.68 eV for the minority spin, which add in squares. In these sums the two spins have 0.15 and 0.06 states per eV and atom, with root-mean-square velocities of 1.77 and 2.40 × 10⁵ m/s. With one relaxation time, the current's spin polarisation is 16%, in favour of the majority spin.", "In this method it has few carriers, whose number rests on a slight overlap of the bands, so these figures are only rough.", "The remaining notes are on the crystal's structure and ground state.", "The crystal's relaxation began in space group R-3m with 14 atoms in the primitive cell, and didn't keep that symmetry.", "Against the structure on which the magnetic orders were first compared, the lowest one's relaxation strains the crystal by up to 4.7% and shifts atoms by up to 0.12 Å.", "The ground state's bands, in r²SCAN, touch or overlap only slightly, and that functional can close a real gap."]}, "run_times": {"this_property": ["r²SCAN single point with band energies, 18 runs (14 atoms, 320 k-points, spin-polarised): from 17 s (bands at 82 k-points) to 64 s (bands at 550 k-points) on 16 vCPUs (AMD EPYC), summing to 13 min.", "BoltzTraP2, band interpolation and Boltzmann transport, 4 runs (14 atoms, 6 bands): from 3 s (82 irreducible k-points) to 14 s (1,550 irreducible k-points) on 4 vCPUs (AMD EPYC), summing to 25 s.", "BoltzTraP2, band interpolation and Boltzmann transport (14 atoms, 6 bands, 4,395 irreducible k-points): 72 s on 32 vCPUs (AMD EPYC).", "Together these used 4.0 vCPU-hours."]}}